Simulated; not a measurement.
{"formula": "CoTaSe2", "space_group": "P2_1/c", "property": "relaxed structure and formation energy", "method": {"name": "r²SCAN+rVV10", "program": "dft", "known_error": "On layered crystals in our tests, it missed measured formation enthalpies by 0.08 eV per atom and volumes by 1.9% on average. Its competing phases and elements may have used any of our builds. Put on one zero, their energies agreed within 0.13 meV per atom in nine of ten, but about one magnetic run in fifty ended in another state."}, "notes": ["The values with spin–orbit coupling rest on a further run, with no atom moved and the spins started along c. All the others leave it out.", "The hull is built from a list of measured and predicted phases of these elements, in the same method. Most of those were relaxed by a learned potential and then loosely by DFT, which in a few left the potential's cell as it was.", "In our tests the cohesive energies of 22 transition metals missed by 0.4 eV per atom on average, and a compound carries its elements' errors in proportion.", "A label such as Se1 counts that element's sites, in the structure's order.", "The formation energy is relative to ferromagnetic fcc Co (lower in r²SCAN+rVV10 than its usual form), bcc Ta and trigonal Se.", "Our list of phases has no other structure of this formula, so none was compared.", "r²SCAN+rVV10 can give a metal moments that are too large, or that the real one lacks, and can choose the wrong order.", "r²SCAN puts the magnetic metals Cr, Fe and Co too low in energy beside many of their compounds, so this crystal's energy above the hull may be too high."], "caution": "Some of these results are doubtful; see the notes after them.", "values": {"formation_energy_eV_per_atom": -0.567, "energy_above_hull_meV_per_atom": 137, "cohesive_energy_eV_per_atom": 5.25, "band_gap_eV": 0.0, "states_at_fermi_level_per_eV_per_atom": 0.1, "unenhanced_sommerfeld_coefficient_mJ_per_K2_per_mol_of_atoms": 0.24, "density_g_per_cm3": 8.5, "volume_Å3_per_atom": 19.44, "magnetic_order": "antiferromagnetic", "kind_of_order_is_decided_in_this_method": true, "net_moment_μB_per_formula_unit": 0.0, "formation_energy_with_spin_orbit_eV_per_atom": -0.566, "band_gap_with_spin_orbit_eV": 0.0, "states_at_fermi_level_with_spin_orbit_per_eV_per_atom": 0.11, "dimensions_of_bonding": 2, "is_polar": false, "nearest_neighbours_Å": {"Co–Se": 2.38, "Ta–Se": 2.6}, "neighbours": {"Co": "4 Se (2 at 2.38, 1 at 2.42 and 1 at 2.53 Å), 1 Co at 2.42 Å and 4 Ta at 2.61 to 2.79 Å", "Ta": "5 Se at 2.60 to 2.75 Å, 4 Co at 2.61 to 2.79 Å and 3 Ta (1 at 2.96 and 2 at 3.18 Å) [1 more Se at 3.57 Å]", "Se1": "2 Co at 2.38 and 2.53 Å and 3 Ta (1 at 2.61, 1 at 2.62 and 1 at 2.75 Å)", "Se2": "2 Co at 2.38 and 2.42 Å and 2 Ta at 2.60 and 2.70 Å"}, "lowest_mixture_of_other_formulas": [{"formula": "TaSe2", "space_group": "P6_3/mmc", "share_of_atoms": 0.75, "formation_energy_eV_per_atom": -0.938, "structure_is_from": "the Materials Project"}, {"formula": "Co", "share_of_atoms": 0.25}], "energy_above_that_mixture_meV_per_atom": 137}, "structure": {"cell": {"a": 7.607, "b": 6.063, "c": 7.632, "beta": 117.92}, "sites": [["Co", "4e", 0.1175, 0.151, 0.0593], ["Ta", "4e", 0.026, 0.5263, 0.8204], ["Se", "4e", 0.2207, 0.7526, 0.1472], ["Se", "4e", 0.3145, 0.2516, 0.4046]], "relaxed_in": "r²SCAN+rVV10", "before_relaxation": {"source": "a calculated one from the Alexandria database", "space_group": "P2_1/c", "cell": {"a": 8.073, "b": 6.176, "c": 7.62, "beta": 116.59}, "sites": [["Co", "4e", 0.1047, 0.1531, 0.0571], ["Ta", "4e", 0.0229, 0.5254, 0.8161], ["Se", "4e", 0.2087, 0.7485, 0.147], ["Se", "4e", 0.2933, 0.2493, 0.3988]]}}, "notes_on_the_results": {"notes": ["DFT reaches this structure both by itself and after a learned potential has taken the relaxation's first steps. No distortion of lower symmetry was looked for, except any that an order of spins or orbitals brings, so the crystal may be unstable against one.", "The states at the Fermi level are averaged over about 0.1 eV. Its bands overlap so little that this average may be what gives it most of them, so they and the Sommerfeld coefficient are only rough.", "Through its 4 Se, Co shares edges with 1 Co and 4 Ta, and corners with 2 Co (Co–Se–Co 113°) and 2 Ta. Through its 5 Se, Ta shares edges with 4 Co and 3 Ta, and corners with 2 Co and 2 Ta (Ta–Se–Ta 121°).", "The strongest bonds, judged by their lengths, form layers, and the shortest contact between those is Se–Se at 3.59 Å.", "It has no gap, as the valence and conduction bands overlap, by at least 0.04 eV.", "With spin–orbit coupling it has no gap, as the valence and conduction bands overlap by at least 0.02 eV. Without it there is none, as they overlap by at least 0.04 eV. The two overlaps come from different k-points, so a change in them needn't all be the coupling's.", "Its bands, in r²SCAN+rVV10, touch or overlap only slightly, and that functional can close a real gap."]}, "run_times": {"relaxation_and_ground_state": ["The learned potential PET-OMat, first guess at the structure, which DFT may not use (16 atoms): 11 s on 4 vCPUs (AMD EPYC).", "r²SCAN+rVV10 single point, 2 runs (16 atoms, 30 k-points, spin-polarised): 32 s each on 4 vCPUs (Intel Xeon).", "r²SCAN+rVV10 single point, 27 runs (light settings): from 9 s (16 atoms, 120 k-points) to 3.0 min (16 atoms, 120 k-points, spin-polarised) on 16 vCPUs (Intel Xeon), summing to 19 min.", "r²SCAN+rVV10 relaxation, 12 runs (spin-polarised): from 19 s (16 atoms, 48 k-points, 2 steps) to 2.7 min (16 atoms, 120 k-points, 9 steps) on 16 vCPUs (Intel Xeon), summing to 17 min.", "r²SCAN+rVV10 single point, 2 runs (32 atoms, spin-polarised, light settings): 4.8 min (64 k-points) and 4.9 min (72 k-points) on 16 vCPUs (Intel Xeon).", "r²SCAN+rVV10 single point with band energies, 3 runs (16 atoms, 336 k-points, spin-polarised): from 83 s (bands at 51 k-points) to 2.2 min (bands at 415 k-points) on 16 vCPUs (Intel Xeon), summing to 5.4 min.", "r²SCAN+rVV10 single point with density of states (16 atoms, 64 k-points, 512-point k-mesh for the density of states, spin-polarised): 2.1 min on 16 vCPUs (Intel Xeon).", "r²SCAN+rVV10+SOC single point with density of states (16 atoms, 64 k-points, 512-point k-mesh for the density of states): 14 min on 16 vCPUs (Intel Xeon).", "r²SCAN+rVV10+SOC single point with band energies (16 atoms, 64 k-points, bands at 17 k-points): 74 s on 16 vCPUs (Intel Xeon).", "Together these used 18 vCPU-hours."]}}